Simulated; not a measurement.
{"formula": "CaSiAs2", "space_group": "I-42d", "property": "phonon spectrum", "method": {"name": "harmonic phonons by finite displacements in r²SCAN", "program": "Our DFT code for the forces and phonopy 4.13 for the interpolation, with our own scripts for the force constants and sums", "known_error": "In our tests of r²SCAN, 11 of 136 crystals with a measured structure had an imaginary mode, and in 7 crystals whose lowest mode was at 20i to 73i cm⁻¹, VASP's lay within 9 cm⁻¹ of it."}, "notes": ["The force constants are from frozen waves at 4 distinct wavevectors, on a superlattice that is at least 12 Å across.", "The LO–TO splitting is from Born charges and ε∞ found by perturbation theory in our DFT code with r²SCAN.", "The optical frequencies at Γ are without the shift of the longitudinal modes.", "The zone's boundary is listed only where a wave doubles the cell.", "The dispersion's lines are in the reciprocal axes of the conventional cell, and run from Γ up to the wave that doubles the primitive cell. A point with * is interpolated, which is least sure for the lowest branches, and can make a real mode imaginary. At ζ = 0 the longitudinal modes have their shift for that direction. A mode with * that lies below the lowest calculated one may be the interpolation's own error.", "A negative frequency is an imaginary one.", "Wavevectors q are in the reciprocal axes of the conventional cell.", "The remaining notes are on the crystal's structure and ground state.", "The gap in r²SCAN is typically 20 to 30% too narrow, by our tests."], "caution": "Some of these results are doubtful; see the notes after them.", "values": {"has_imaginary_modes": true, "most_imaginary_frequency_cm-1": -52, "most_imaginary_at": "q = (0, 0, 1)", "highest_frequency_cm-1": 441, "optical_frequencies_at_gamma_cm-1": [51, 79, 79, 88, 91, 133, 133, 143, 177, 177, 190, 204, 204, 208, 234, 340, 347, 404, 404, 413, 413], "highest_longitudinal_frequency_at_gamma_cm-1": 438, "frequencies_at_zone_boundary_cm-1": {"q = (0, 0, 1)": [-52, -52, -33, -33, 99, 99, 107, 107, 118, 118, 168, 168, 176, 176, 221, 221, 228, 228, 350, 350, 396, 396, 441, 441], "q = (1/2, 0, 1/2)": [-52, -18, 57, 76, 85, 95, 110, 114, 119, 131, 149, 160, 168, 177, 194, 224, 234, 236, 343, 348, 402, 417, 418, 428], "q = (1/2, 1/2, 0)": [-10, -10, 37, 37, 96, 96, 103, 103, 119, 119, 158, 158, 197, 197, 208, 208, 223, 223, 350, 350, 413, 413, 418, 418]}, "dispersion_cm-1": {"(ζ, 0, 0)": {"ζ = 0": [0, 0, 0, 51, 79, 81, 88, 91, 133, 133, 143, 177, 190, 191, 204, 208, 216, 234, 340, 347, 404, 406, 413, 438], "ζ = 1/4*": [-45, 26, 56, 69, 71, 83, 93, 105, 130, 132, 132, 172, 181, 186, 197, 212, 228, 237, 341, 348, 403, 411, 412, 437], "ζ = 1/2*": [-58, 21, 24, 57, 85, 104, 112, 117, 118, 134, 145, 147, 173, 181, 192, 222, 236, 237, 345, 351, 400, 408, 423, 437], "ζ = 3/4*": [-53, -36, -28, -26, 94, 96, 103, 117, 125, 127, 152, 170, 173, 185, 194, 225, 228, 239, 349, 351, 397, 401, 436, 439], "ζ = 1": [-52, -52, -33, -33, 99, 99, 107, 107, 118, 118, 168, 168, 176, 176, 221, 221, 228, 228, 350, 350, 396, 396, 441, 441]}, "(ζ, ζ, 0)": {"ζ = 0": [0, 0, 0, 51, 79, 81, 88, 91, 133, 133, 143, 177, 190, 191, 204, 208, 216, 234, 340, 347, 404, 406, 413, 438], "ζ = 1/8*": [-21, 24, 28, 66, 69, 86, 86, 99, 131, 135, 137, 178, 181, 186, 201, 217, 218, 236, 341, 348, 405, 407, 414, 436], "ζ = 1/4*": [-29, 42, 47, 54, 75, 90, 103, 106, 119, 131, 142, 159, 180, 184, 206, 220, 222, 236, 344, 350, 406, 411, 416, 430], "ζ = 7/24*": [-30, 40, 45, 59, 72, 94, 104, 107, 117, 135, 145, 152, 182, 186, 206, 220, 222, 234, 345, 350, 407, 412, 417, 427], "ζ = 3/8*": [-26, 23, 45, 53, 80, 96, 104, 107, 113, 137, 148, 153, 186, 191, 207, 218, 223, 228, 347, 351, 409, 414, 418, 423], "ζ = 1/2": [-10, -10, 37, 37, 96, 96, 103, 103, 119, 119, 158, 158, 197, 197, 208, 208, 223, 223, 350, 350, 413, 413, 418, 418]}, "(0, 0, ζ)": {"ζ = 0": [0, 0, 0, 79, 79, 88, 91, 98, 133, 133, 161, 177, 177, 190, 204, 204, 208, 234, 347, 350, 404, 404, 413, 413], "ζ = 1/4*": [20, 20, 35, 64, 75, 75, 95, 106, 130, 130, 161, 178, 178, 193, 203, 209, 209, 235, 347, 349, 405, 405, 416, 416], "ζ = 1/2*": [14, 17, 17, 59, 72, 72, 88, 118, 124, 124, 162, 178, 178, 191, 201, 218, 218, 234, 347, 348, 402, 402, 425, 425], "ζ = 3/4*": [-43, -41, -41, 41, 86, 86, 102, 116, 116, 123, 164, 177, 177, 178, 211, 225, 225, 229, 348, 350, 398, 398, 436, 436], "ζ = 1": [-52, -52, -33, -33, 99, 99, 107, 107, 118, 118, 168, 168, 176, 176, 221, 221, 228, 228, 350, 350, 396, 396, 441, 441]}}, "density_of_states": {"bin_width_cm-1": 25, "percent_of_modes": [1, 4, 4, 9, 11, 7, 6, 11, 7, 7, 0, 0, 0, 7, 1, 1, 12, 4], "percent_imaginary": 7.4}, "mean_frequency_cm-1": null, "zero_point_energy_meV_per_atom": null, "vibrational_entropy_J_per_K_mol_atoms": null, "isochoric_heat_capacity_J_per_K_mol_atoms": null}, "structure": {"cell": {"a": 6.816, "c": 8.319}, "sites": [["Ca", "4a", 0, 0, 0], ["Si", "4b", 0, 0, 0.5], ["As", "8d", 0.322, 0.25, 0.125]], "relaxed_in": "r²SCAN", "starting_structure": "a calculated one from the Alexandria database"}, "ground_state": {"method": "r²SCAN", "program": "our DFT code", "energy_above_hull_meV_per_atom": 73, "magnetic_order": "none"}, "notes_on_the_results": {"notes": ["There are imaginary modes at 3 of the 4 wavevectors that were calculated. The lowest calculated mode is 52i cm⁻¹ at the zone-boundary point q = (0, 0, 1). It has 80% of its kinetic energy on As and 19% on Ca. So the crystal would distort at 0 K, unless zero-point motion prevents it. Heat can make such a structure stable, which harmonic phonons can't show.", "The sums over the modes don't count as values, since they need every mode to be real. With every imaginary mode, which is 7.4% of all, taken as a real one of the same size, the sums over the zone give a mean frequency of 197 cm⁻¹, a zero-point energy of 36.6 meV per atom, and at 298 K an entropy of 34.2 and a heat capacity of 22.6 J/(K·mol of atoms). The lowest gap in the spectrum runs from 241 to 340 cm⁻¹."]}, "run_times": {"this_property": ["Our DFT code, r²SCAN single point, 9 runs (8 atoms, 128 k-points): 20 to 66 s each on 4 vCPUs (Intel Xeon), summing to 6.1 min.", "Our DFT code, r²SCAN single point, 22 runs (16 atoms, 64 k-points): 13 to 21 s each on 16 vCPUs (Intel Xeon), summing to 6.1 min.", "Our DFT code, r²SCAN DFPT permittivity and Born charges with their ground state (8 atoms, 72 k-points, further k-points of its own for the field's response): 74 s on 4 vCPUs (Intel Xeon).", "phonopy, phonon spectrum and thermal properties from given force constants (8 atoms): 3 s on 4 vCPUs (AMD EPYC).", "phonopy, phonon density of states from given force constants (8 atoms): 2 s on 4 vCPUs (AMD EPYC).", "phonopy, phonon dispersion from given force constants (8 atoms): 1 s on 4 vCPUs (AMD EPYC).", "Together these used 2.1 vCPU-hours."]}}